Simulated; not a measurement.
{"formula": "ScPSe3S", "space_group": "P-1", "property": "point defect", "of": {"defect": "Se vacancy", "site": ["Se", "2i", 0.119, 0.5439, 0.787]}, "method": {"name": "r²SCAN+rVV10 supercell at one k-point, searched from several starting structures in PBEsol, corrected for its size, and set against HSE06's band edges", "program": "VASP 6.6.1, with our DFT code for the band edges and the permittivity, and pydefect 0.10.1 for the correction", "known_error": "Seven anion vacancies' levels were 0.6 eV from measured ones on average; formation energies were 0.5 eV off for Schottky and Frenkel pairs, nearly all in halides, and a like calculation of neutral oxygen vacancies was 0.8 eV off."}, "notes": ["The remaining notes are on the crystal's structure and ground state.", "The gap in r²SCAN+rVV10 is typically 20 to 30% too narrow, by our tests."], "caution": "Some of these results are doubtful; see the notes after them.", "structure": {"cell": {"a": 6.499, "b": 6.728, "c": 6.955, "alpha": 84.63, "beta": 89.45, "gamma": 78.54}, "sites": [["Sc", "2i", 0.2114, 0.1869, 0.0653], ["P", "2i", 0.3133, 0.7764, 0.8094], ["Se", "2i", 0.0642, 0.0531, 0.7401], ["Se", "2i", 0.119, 0.5439, 0.787], ["Se", "2i", 0.4127, 0.2636, 0.374], ["S", "2i", 0.4138, 0.7886, 0.0874]], "relaxed_in": "r²SCAN+rVV10", "starting_structure": "a calculated one from the Open Quantum Materials Database"}, "values": {"host_band_gap_eV": 2.0, "stable_charges": [2, 1, 0], "further_charges_may_be_stable": true, "transition_levels": [{"charges": "+2/+1", "above_valence_band_eV": 0.16, "below_conduction_band_eV": 1.84}, {"charges": "+1/0", "above_valence_band_eV": 0.55, "below_conduction_band_eV": 1.45}], "formation_energy_with_fermi_level_at_valence_band_top_eV": {"+2": 0.25, "+1": 0.41, "0": 0.96}, "formation_energy_with_fermi_level_in_mid_gap_eV": 0.96, "growth_for_these_energies": {"favours_the_defect": "most", "chemical_potentials_from_elements_at_0_K_eV": {"Se": -0.01}, "in_equilibrium_with": ["solid P₂Se₇ (structure by analogy)", "solid P₂Se₃ (structure by analogy)"]}, "unpaired_electrons": {"+2": 0, "+1": 1, "0": 0}, "capture_of_a_carrier": {"charge_before": 1, "captures": "electron", "zero_phonon_line_eV": 1.45, "relaxation_energy_eV": 0.58, "mean_phonon_energy_meV": 33, "huang_rhys_factor": 17.7, "classical_barrier_to_nonradiative_capture_eV": 0.33, "emission_peak_if_radiative_eV": 0.88, "emission_width_at_300_K_eV": 0.43}}, "ground_state": {"method": "r²SCAN+rVV10", "program": "our DFT code", "energy_above_hull_meV_per_atom": 5, "magnetic_order": "none"}, "notes_on_the_results": {"notes": ["Charges from +2 to 0 were calculated, in a supercell of 48 atoms whose images lie 10.5 Å apart. There, at one mean-value k-point, away from Γ, VASP relaxed seven defect structures with PBEsol, and then, with r²SCAN+rVV10, the best at each charge that the defect held. A relaxation stops, often at its first step in the second functional, once it is predicted to gain under 4 meV more in the first or 8 meV in the second, and that gain is counted. One that runs out of steps may have up to 50 meV left. The size correction (after Kumagai and Oba) uses a static permittivity of 5.7 to 13.4 by axis. Of three sites it is on the one that is lowest at a charge of +2, by 0.05 and 0.30 eV in PBEsol. Its other charges were started only there, and on another site its levels may differ.", "Aligned by the mean electrostatic potential, HSE06's valence-band top lies 0.27 eV below r²SCAN+rVV10's, and its conduction-band bottom 0.31 eV above r²SCAN+rVV10's, whose gap is 1.42 eV with the supercell's settings. Unless it is said below, a deep level stays put while those edges move, so its depth changes by that edge's shift.", "At a charge of +2, its nearest P (at first 2.21 Å away) moves about 0.4 Å outwards. At a charge of +1, with one unpaired electron and 81% of the atoms' spin on one P, two Se and one S, its nearest P (at first 2.21 Å away) moves about 0.05 Å outwards. At a charge of 0, its nearest P (at first 2.21 Å away) moves about 0.3 Å inwards.", "These energies put the crystal 5 meV per atom above its competing phases of other formulas, which is within the functional's error, so it is taken as level with them, which narrows the chemical potentials' range or fixes them.", "At a charge of +1 the defect can capture an electron from the conduction-band bottom, which frees 1.45 eV. The atoms then move, by 4.4 amu^½ Å in mass-weighted distance, and give 0.58 eV to phonons, so the emission peaks at 0.88 eV. Of that relaxation, 0.08 eV is the correction for the cell's size, mostly for the ions' polarisation beyond it. The motion and its forces are only those within the cell. By the forces that set off that motion, the phonons' mean energy is 33 meV, and so the Huang–Rhys factor is 18. That makes the band 0.32 eV wide at half its height in the cold, and 0.43 eV at 300 K. The two states' parabolas cross 0.33 eV up, which is the classical barrier to capture without light. Any error in HSE06's gap passes into these energies. Stiff modes rule the phonons' mean energy, so the Huang–Rhys factor is a lower bound. In our tests in GaN, this method's emission peaks were 0.15 to 0.9 eV too low.", "No run was made at a negative charge, since the search stops where PBEsol shows no level of the defect's own for more electrons, so such a state isn't ruled out. That near the valence-band top, and at so high a charge, (+2/+1) may not lie in the gap at all, given the error of the correction for the cell's size.", "A separate search, for the crystal's doping limits, found this defect lower, with a formation energy at the valence-band top of 4.63 eV at a charge of −2, though perhaps on another site. So a stable charge or a level may be missing or wrong here.", "The level (+2/+1) lies inside r²SCAN's own valence band, and would leave the gap if it moved with that edge to HSE06's. By this method, the last hole at a charge of +2 is bound hardly more deeply, if at all, than one that traps itself in the perfect crystal, which gains 0.16 eV with its self-interaction avoided. So it may belong or pass to the host, and that charge may not be stable."]}, "run_times": {"this_property": ["Our DFT code, r²SCAN single point (12 atoms, 36 k-points): 13 s on 4 vCPUs (AMD EPYC).", "Our DFT code, r²SCAN single point (12 atoms, 144 k-points): 13 s on 16 vCPUs (AMD EPYC).", "Our DFT code, r²SCAN single point with band energies (12 atoms, 36 k-points, bands at 101 k-points): 11 s on 16 vCPUs (AMD EPYC).", "Our DFT code, r²SCAN single point with band energies (12 atoms, 36 k-points, bands at 22 k-points): 18 s on 4 vCPUs (AMD EPYC).", "Our DFT code, HSE06 single point with band energies (12 atoms, 60 k-points, bands at 2 k-points): 2.8 min on 32 vCPUs (Intel Xeon).", "Our DFT code, r²SCAN single point with band energies (12 atoms, 72 k-points, bands at 4 k-points): 15 s on 4 vCPUs (AMD EPYC).", "Our DFT code, r²SCAN DFPT Γ-point phonons, permittivity and Born charges with their ground state (12 atoms, 60 k-points, further k-points of its own for the field's response): 69 s on 16 vCPUs (AMD EPYC).", "pydefect, finite-size charge corrections, 9 runs: 2 to 3 s each on 4 vCPUs (AMD EPYC), summing to 21 s.", "Its runs, timed or not, include those on the perfect crystal, and any on an element, but not those behind its hull of competing phases."]}}